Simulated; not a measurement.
{"formula": "MgHfCo2", "space_group": "P4/mmm", "property": "orbital make-up of the electronic states", "method": {"name": "r²SCAN, with Löwdin's projections of the states", "program": "our DFT code", "known_error": "In our tests on 61 crystals, our DFT code and VASP agreed within 0.05 eV on a centre and 1 point on a share nine times in ten, but another choice of orbitals often changes a share by 10 to 60% of itself, and typically moves a centre by 0.1 eV, or by 0.3 for an early metal's d and 0.7 for a metal's p."}, "notes": ["Our DFT code projects the states on free atoms' orbitals, made orthogonal by Löwdin's method, and our own script averages over energy, so counts and shares are approximate.", "A shell's centre is the mean energy of the middle 80% of its filled states, over all its element's atoms, and its marks are the means around their 10% and 90% points. Its count includes its share of the bonds, so a formally empty shell has one too.", "Energies are from the Fermi level, and states are counted down to −12 eV, or −17 for Hf 5d. A shell may have gaps between its marks, so its centre is a mean and needn't be a level. Weight in a distant band can pull a mark far out, and the centre too.", "Densities of states are of both spins, and are converged to about 5%, except beside narrow peaks and in dips. Those at the Fermi level are averaged over about 0.1 eV, so beside a steep edge they take in its tail.", "These states are calculated without spin–orbit coupling, which would split Hf 5d.", "The remaining notes are on the crystal's structure and ground state.", "r²SCAN puts the magnetic metals Cr, Fe and Co too low in energy beside many of their compounds, so one that has been made can seem unstable, most of all where that element is among its competing phases.", "r²SCAN can give a metal moments that are too large, or that the real one lacks, and can choose the wrong order."], "caution": "Some of these results are doubtful; see the notes after them.", "structure": {"cell": {"a": 3.142, "c": 6.104}, "sites": [["Mg", "1a", 0, 0, 0], ["Hf", "1b", 0, 0, 0.5], ["Co", "2h", 0.5, 0.5, 0.2603]], "relaxed_in": "r²SCAN", "starting_structure": "a calculated one from the Alexandria database"}, "values": {"filled_shells": {"Hf 5d": {"electrons_per_atom": 3.4, "centre_eV": -2.41, "lower_mark_eV": -4.2, "upper_mark_eV": -0.9}, "Co 3d": {"electrons_per_atom": 7.9, "centre_eV": -1.9, "lower_mark_eV": -3.3, "upper_mark_eV": -0.9}}, "states_at_the_fermi_level_per_eV_per_atom": 0.29, "mean_states_per_eV_per_atom_in_ranges_from_the_fermi_level": {"−1.5 to 0 eV": 1.19, "−0.3 to 0 eV": 0.3, "0 to 0.3 eV": 0.3, "0 to 1.5 eV": 0.54}, "shares_at_the_fermi_level_percent": {"Co 3d": 36, "Hf 5d": 19, "the rest": 45}, "states_at_the_fermi_level_per_eV_per_atom_of_its_element": {"Hf 5d": 0.23, "Co 3d": 0.21}}, "ground_state": {"method": "r²SCAN", "program": "our DFT code", "energy_above_hull_meV_per_atom": 66, "magnetic_order": "antiferromagnetic"}, "notes_on_the_results": {"notes": ["Within 1.5 eV of the Fermi level the density of states, per eV and atom and averaged over about 0.1 eV, is highest (2.69) at −0.90 eV. It stays above half of that from −2.58 to −0.78 eV, which reaches beyond those 1.5 eV. Within 1.5 eV of the Fermi level it is lowest (0.28) at +0.60 eV.", "The rest of the states lies in shells that aren't named, such as most elements' outer s, or in no orbital, as between the atoms. At the Fermi level it is so large that the named shells are a poor description. Most metals' empty p shells aren't projected on, so their neighbours' counts and shares take in part of that weight."]}, "run_times": {"this_property": ["Our DFT code, r²SCAN single point with density of states (4 atoms, 726 k-points, 4,851-point k-mesh for the density of states, spin-polarised): 3.6 min on 4 vCPUs (Intel Xeon)."]}}